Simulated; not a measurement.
{"title": "GeH₃SiH₃(g) → GeH₃* + SiH₃*, at neighbouring atoms of two dimers in one row (bare Si and bare Si) on otherwise H-covered Si(001)-2×1", "sort": "dissociative adsorption", "process": "epitaxy on Si from the vapour, or its doping, pretreatment or contamination", "equation": "GeH₃SiH₃(g) → GeH₃* + SiH₃*", "surface": "H-covered Si(001)-2×1: rows of dimers, eight to a cell. Each dangling bond bears H, except at the reacting site. The site is neighbouring atoms of two dimers in one row (Si and Si), which are bare. What it costs to uncover a site isn't counted. In the equation, * marks a group on the surface.", "molecules": ["germylsilane"], "series": [{"series": "dissociative adsorption, as the reaction changes (crystal: Si; face: (001)-2×1; cover of the other sites: H; at neighbouring atoms of two dimers in one row (bare Si and bare Si))", "what_changes": "the reaction", "here": "GeH₃SiH₃(g) → GeH₃* + SiH₃*"}, {"series": "dissociative adsorption, as the site changes (reaction: GeH₃SiH₃(g) → GeH₃* + SiH₃*; crystal: Si; face: (001)-2×1; cover of the other sites: H)", "what_changes": "the site", "here": "at neighbouring atoms of two dimers in one row (bare Si and bare Si)"}], "method": {"slab": "The slab has 7 atomic layers, and was built at the bulk's r²SCAN+rVV10 lattice constants. Its lowest two layers are held, as is the underside's ending of H. The top's reconstruction and cover were chosen, and weren't tested against others. For this record DFT relaxed all but the 64 held atoms of the slab's 158 (Si₁₁₂H₄₆), in a periodic cell of 15.37 by 15.37 Å at 90° (2.36 nm²) that is 27.5 Å high.", "dft": "Plane-wave PAW DFT in our DFT code, with a cutoff of 510 eV (around which the plane waves fade out), the single k-point (0.25, 0.25), Gaussian smearing of 0.02 eV and a dipole correction. Each gas is one molecule in a box, at the same cutoff. Structures were converged on r²SCAN+rVV10's own forces, to 0.03 eV/Å unless a doubt says otherwise, by our optimiser, in which a learned potential only chooses the next point. Each energy is then a single point with a search for lower electronic states, magnetic ones included. The values in HSE06-D3(BJ), rev-vdW-DF2 and RPBE are such single points on r²SCAN+rVV10's structures, and not those methods' own minima or saddles. RPBE has no dispersion term, so can put a state that dispersion binds, as it does a large adsorbed molecule, far too high.", "search": "Paths were searched with the potential PET-MAD (PET-MAD-S 1.6, learned from r²SCAN without spin), with D3(BJ) added. From 2 choices of reacting atoms it relaxed 112 poses with the bonds half made, tried to climb from 17 of them to saddles, and drove the bonds from 10 other starts, and found 8 paths, repeats included. 2 of the lowest paths were then tried in DFT. The record gives one that runs downhill from the gas if there is one, and otherwise the lowest, preferring those without side reactions. Each saddle has a negative curvature in DFT, and was followed down on both sides. A lower path, or another reaction altogether, may exist. Any barrier between the gas and the path's start wasn't searched for in DFT.", "zero_point_terms": "They are harmonic, from the vibrations of 17 atoms at and around the reacting bonds, with all the others held. Each is for r²SCAN+rVV10's own states, and needn't suit a method whose value is between others."}, "known_errors": ["This sort of step missed our check against measurements. Against 3 measured activation energies of hydrides' and HCl's sticking on Si(001) and Ge(001), with zero-point terms added and the lowest of our mechanisms for each, r²SCAN+rVV10 was off by 0.33 eV on average (98% of their mean size), and too low in each. On the same structures the error was 0.26 eV (77%) in HSE06-D3(BJ), 0.21 eV (62%) in rev-vdW-DF2, 0.19 eV (57%) in RPBE. An apparent activation energy of sticking is only a rough measure of the saddle's energy from the gas.", "In 94 random steps of this kind, a second search with two to four times the tries found a path more than 0.1 eV lower, or one with no barrier, in 6, where barriers averaged 1.0 eV. Six slower ones hadn't ended, and neither search can find a mechanism that wasn't among its routes.", "On our structures, mostly of non-metals, VASP's single points repeated 133 of r²SCAN+rVV10's barriers to 0.008 eV on average (1% of their mean size), and 159 reaction energies to 0.012 eV (1%). A finer k-mesh moved such values by under 0.01 eV on average (under 1%), and by 0.17 eV at most.", "Energies are electronic ones, extrapolated to no smearing, with no zero-point, thermal or entropy terms and no spin–orbit coupling. They hold for this slab and coverage, and the slab's size wasn't varied for this case."], "doubts": ["Some of these results are doubtful; see the notes after them."], "reacting_bonds": {"site_and_mechanism": "GeH₃ goes to a surface Si atom and SiH₃ to the other", "bonds_to_form": ["Ge159–Si11", "Si160–Si15"], "bonds_to_break": ["Ge159–Si160"]}, "outcome": "One saddle was found on the path.", "values": [{"quantity": "barrier", "definition": "The energy of the saddle less that of the path's start.", "eV": {"r²SCAN+rVV10": 0.24, "HSE06-D3(BJ)": 0.23, "rev-vdW-DF2": 0.27, "RPBE": 0.35}, "agreement": "The slab's 3 methods with dispersion span 0.04 eV, or 17% of r²SCAN+rVV10's value.", "zero_point_term_to_add_eV": {"r²SCAN+rVV10": -0.03}}, {"quantity": "saddle's energy from the gas", "definition": "The energy of the saddle less that of the reactants apart. It's negative where the saddle lies below the gas's level.", "eV": {"r²SCAN+rVV10": -0.18, "HSE06-D3(BJ)": -0.4, "rev-vdW-DF2": -0.36, "RPBE": 0.47}, "agreement": "The slab's 3 methods with dispersion agree on the sign, and span 0.22 eV, or 122% of r²SCAN+rVV10's value. RPBE, without dispersion, has the opposite sign to r²SCAN+rVV10.", "zero_point_term_to_add_eV": {"r²SCAN+rVV10": -0.02}}, {"quantity": "reverse barrier, with further reactions", "definition": "The energy of the saddle less that of the path's end. It isn't that of the equation as written, since other bonds have changed too (in the path's end, Si11–H165 formed).", "eV": {"r²SCAN+rVV10": 1.16, "HSE06-D3(BJ)": 1.16, "rev-vdW-DF2": 1.13, "RPBE": 1.22}, "agreement": "The slab's 3 methods with dispersion span 0.03 eV, or 3% of r²SCAN+rVV10's value.", "zero_point_term_to_add_eV": {"r²SCAN+rVV10": -0.02}}, {"quantity": "largest rise", "definition": "Each method's own largest rise from one state to a later one, between the reactants and the products, among the states that it calculated. In r²SCAN+rVV10 it's from the path's start to the saddle.", "eV": {"r²SCAN+rVV10": 0.24, "HSE06-D3(BJ)": 0.23, "rev-vdW-DF2": 0.27, "RPBE": 0.47}, "agreement": "The slab's 3 methods with dispersion span 0.04 eV, or 17% of r²SCAN+rVV10's value.", "zero_point_term_to_add_eV": {"r²SCAN+rVV10": -0.03}}, {"quantity": "adsorption energy", "definition": "The energy of the path's start less that of the reactants apart. It's negative where the gas binds, before it reacts. Only places near the reacting sites were searched.", "eV": {"r²SCAN+rVV10": -0.42, "HSE06-D3(BJ)": -0.63, "rev-vdW-DF2": -0.62, "RPBE": 0.11}, "agreement": "The slab's 3 methods with dispersion agree on the sign, and span 0.21 eV, or 50% of r²SCAN+rVV10's value. RPBE, without dispersion, has the opposite sign to r²SCAN+rVV10.", "zero_point_term_to_add_eV": {"r²SCAN+rVV10": 0.01}}, {"quantity": "reaction energy, with further reactions", "definition": "The energy of the path's end less that of the reactants apart. It's negative where the step releases energy. The product is the minimum in which this path ends, and may not be the lowest. It isn't that of the equation as written, since other bonds have changed too (in the path's end, Si11–H165 formed).", "eV": {"r²SCAN+rVV10": -1.33, "HSE06-D3(BJ)": -1.56, "rev-vdW-DF2": -1.49, "RPBE": -0.75}, "agreement": "The slab's 3 methods with dispersion agree on the sign, and span 0.23 eV, or 17% of r²SCAN+rVV10's value. RPBE, without dispersion, has the same sign as r²SCAN+rVV10.", "zero_point_term_to_add_eV": {"r²SCAN+rVV10": 0.0}}, {"quantity": "reaction energy to the lowest product found", "definition": "The same equation's energy, to the lowest product of a separate search over sites and conformers, which a learned potential proposed and DFT relaxed. No path to that product was calculated. This case's series take this value. Its route or site, before it relaxed: GeH₃ goes to a surface Si atom and SiH₃ to the other. In it Si11 is bonded to Si23, Si27, Ge159 and Si12; Si15 is bonded to Si160, Si31, Si27 and Si16; Ge159 is bonded to H166, H165, H164 and Si11; Si160 is bonded to H163, H162, H161 and Si15.", "eV": {"r²SCAN+rVV10": -2.74, "HSE06-D3(BJ)": -2.99, "rev-vdW-DF2": -2.75, "RPBE": -2.08}, "agreement": "The slab's 3 methods with dispersion agree on the sign, and span 0.25 eV, or 9% of r²SCAN+rVV10's value. RPBE, without dispersion, has the same sign as r²SCAN+rVV10."}], "rate_constants": {"about": "log₁₀ of rates in s⁻¹ over one saddle at one site, by harmonic transition-state theory. Each takes its method's energies, and r²SCAN+rVV10's quantum vibrations of the atoms that the zero-point terms cover, with those under 50 cm⁻¹ raised to that. The spread is that of the methods with dispersion. It isn't the whole error, since tunnelling, other paths, anharmonic motion and the other atoms' entropy are left out. None is given where a barrier is too low for the theory, or from a molecule that the method binds by under 3kT. They haven't been checked against measurements, and aren't rates of growth or etching.", "tables": [{"of": "From the gas over the saddle. It's for a free site and an ideal gas at 1 Torr, and holds while adsorbed molecules mostly desorb again. None is given where they would mostly fill the site.", "rates": [{"celsius": 400, "log10_per_second": {"r²SCAN+rVV10": 2.1, "HSE06-D3(BJ)": 3.8, "rev-vdW-DF2": 3.5, "RPBE": -2.7}, "spread_in_decades": 1.7}, {"celsius": 600, "log10_per_second": {"r²SCAN+rVV10": 1.9, "HSE06-D3(BJ)": 3.2, "rev-vdW-DF2": 3.0, "RPBE": -1.8}, "spread_in_decades": 1.3}, {"celsius": 800, "log10_per_second": {"r²SCAN+rVV10": 1.9, "HSE06-D3(BJ)": 2.9, "rev-vdW-DF2": 2.7, "RPBE": -1.2}, "spread_in_decades": 1.0}, {"celsius": 1000, "log10_per_second": {"r²SCAN+rVV10": 1.8, "HSE06-D3(BJ)": 2.7, "rev-vdW-DF2": 2.6, "RPBE": -0.7}, "spread_in_decades": 0.9}]}, {"of": "From the path's start over the saddle. The molecule can desorb instead, so this doesn't rank gases by how readily they react.", "rates": [{"celsius": 400, "log10_per_second": {"r²SCAN+rVV10": 10.6, "HSE06-D3(BJ)": 10.6, "rev-vdW-DF2": 10.4, "RPBE": null}, "spread_in_decades": 0.2}, {"celsius": 600, "log10_per_second": {"r²SCAN+rVV10": 10.9, "HSE06-D3(BJ)": 11.0, "rev-vdW-DF2": 10.8, "RPBE": null}, "spread_in_decades": 0.2}, {"celsius": 800, "log10_per_second": {"r²SCAN+rVV10": 11.2, "HSE06-D3(BJ)": 11.2, "rev-vdW-DF2": 11.1, "RPBE": null}, "spread_in_decades": 0.1}, {"celsius": 1000, "log10_per_second": {"r²SCAN+rVV10": 11.3, "HSE06-D3(BJ)": 11.4, "rev-vdW-DF2": 11.2, "RPBE": null}, "spread_in_decades": 0.2}]}]}, "notes": ["HSE06-D3(BJ)'s values are less sure, since the program warned of the saddle (dispersion reference change)."], "states": {"about": "All of these are r²SCAN+rVV10's, unless a key names another method. An atom's number is its place in the cell, and a bonded neighbour is any atom within about 1.3 times the sum of the covalent radii, which at a saddle can be a mere contact. Energies count from the surface before the step, with any arriving gas far away. An imaginary wavenumber is from DFT's curvature along a direction that the optimiser's model gave, so its size is a lower limit. Stiff vibrations are the harmonic ones above 1300 cm⁻¹, of the atoms around the reacting bonds alone. Bader's charges are left out where their basins were doubtful, and on a slab with covalent bonds between like atoms, where their signs can mislead. Löwdin's are on another scale, and are too positive by the electrons that their orbitals miss, as their mean shows. Atoms' moments are Hirshfeld's. A slab's gap and edges are those of the whole thin slab at its k-points, surface states and underside included, so they aren't the material's own. Those points omit Γ, so they can overstate even the slab's gap, and serve only to compare states. Where a molecule has no bound empty level, its LUMO is a state of its box. The dipole is the whole cell's, and is positive where its positive end is on top.", "in_order": [{"state": "the surface before the step", "is": "a minimum", "stiff_vibrations_per_cm": [2157, 2160], "bonded_neighbours_Å": {"Si11": "Si27 2.34, Si23 2.34, Si12 2.40", "Si15": "Si31 2.34, Si27 2.34, Si16 2.40"}, "loewdin_charges_e": {"Si11": 0.03, "Si15": 0.02, "mean of all atoms": 0.04}, "moments_muB": {"cell": 0.0, "Si15": -0.57, "Si11": 0.57}, "gap_eV": {"r²SCAN+rVV10": 1.24, "HSE06-D3(BJ)": 1.55}, "band_edges_from_the_vacuum_eV": {"r²SCAN+rVV10": {"highest_filled": -5.13, "lowest_empty": -3.89}, "HSE06-D3(BJ)": {"highest_filled": -5.3, "lowest_empty": -3.74}}, "dipole_e_Å": 0.19}, {"state": "the arriving gas", "is": "a molecule of GeSiH₆", "lengths_Å": {"Ge159–Si160": 2.36}, "stiff_vibrations_per_cm": [2136, 2145, 2146, 2218, 2227, 2227], "bonded_neighbours_Å": {"Ge159": "H164 1.52, H165 1.52, H166 1.52, Si160 2.36", "Si160": "H163 1.48, H161 1.48, H162 1.48, Ge159 2.36"}, "loewdin_charges_e": {"Ge159": 0.24, "Si160": 0.43, "mean of all atoms": 0.05}, "homo_lumo_gap_eV": {"r²SCAN+rVV10": 7.11, "HSE06-D3(BJ)": 7.27}}, {"state": "the path's start", "is": "a minimum", "energy_eV": -0.42, "lengths_Å": {"Ge159–Si11": 3.24, "Si160–Si15": 3.63, "Ge159–Si160": 2.36}, "stiff_vibrations_per_cm": [1689, 2119, 2130, 2149, 2174, 2193, 2235, 2265], "bonded_neighbours_Å": {"Si11": "H165 1.71, Si27 2.33, Si23 2.34, Si12 2.40", "Si15": "Si27 2.37, Si31 2.39, Si16 2.43", "Ge159": "H166 1.52, H164 1.53, H165 1.65, Si160 2.36", "Si160": "H163 1.48, H161 1.48, H162 1.49, Ge159 2.36"}, "loewdin_charges_e": {"Si11": 0.22, "Si15": -0.24, "Ge159": 0.37, "Si160": 0.45, "mean of all atoms": 0.04}, "gap_eV": {"r²SCAN+rVV10": 0.95, "HSE06-D3(BJ)": 1.34}, "dipole_e_Å": 0.57, "other_bonds_since_the_reactants": "Si11–H165 formed"}, {"state": "the saddle", "is": "a saddle", "energy_eV": -0.18, "lengths_Å": {"Ge159–Si11": 3.06, "Si160–Si15": 2.65, "Ge159–Si160": 2.44}, "angles_deg": {"Si160–Ge159–Si11": 100, "Ge159–Si160–Si15": 86}, "imaginary_wavenumber_per_cm": 139, "stiff_vibrations_per_cm": [1655, 1951, 2019, 2030, 2100, 2142, 2163, 2185], "bonded_neighbours_Å": {"Si11": "H165 1.64, Si27 2.34, Si23 2.35, Si12 2.40", "Si15": "Si27 2.37, Si31 2.38, Si16 2.42, Si160 2.65", "Ge159": "H166 1.54, H164 1.55, H165 1.72, Si160 2.44", "Si160": "H163 1.49, H161 1.51, H162 1.52, Ge159 2.44, Si15 2.65"}, "loewdin_charges_e": {"Si11": 0.22, "Si15": -0.13, "Ge159": 0.36, "Si160": 0.41, "mean of all atoms": 0.04}, "gap_eV": {"r²SCAN+rVV10": 1.25, "HSE06-D3(BJ)": 1.72}, "dipole_e_Å": 0.34, "other_bonds_since_the_reactants": "Si11–H165 formed"}, {"state": "the path's end", "is": "a minimum", "energy_eV": -1.33, "lengths_Å": {"Ge159–Si11": 2.62, "Si160–Si15": 2.35, "Ge159–Si160": 3.56}, "stiff_vibrations_per_cm": [1568, 1929, 1954, 2161, 2175, 2178, 2210, 2221], "bonded_neighbours_Å": {"Si11": "H165 1.60, Si27 2.36, Si23 2.38, Si12 2.40, Ge159 2.62", "Si15": "Si160 2.35, Si27 2.36, Si31 2.36, Si16 2.41", "Ge159": "H166 1.57, H164 1.57, H165 1.82, Si11 2.62", "Si160": "H163 1.48, H162 1.48, H161 1.49, Si15 2.35"}, "loewdin_charges_e": {"Si11": 0.19, "Si15": 0.01, "Ge159": 0.02, "Si160": 0.4, "mean of all atoms": 0.04}, "gap_eV": {"r²SCAN+rVV10": 1.96, "HSE06-D3(BJ)": 2.41}, "dipole_e_Å": 0.06, "other_bonds_since_the_reactants": "Si11–H165 formed"}]}, "structures": {"about": "Positions in Å of the reacting groups and the atoms that hold them, with the vacuum along +z. The slab is periodic in its plane, so two bonded atoms may be printed a cell apart. The minima and saddles are r²SCAN+rVV10's.", "the path's start": "Si11 8.48 7.75 14.69; Si12 10.86 7.70 14.93; Si15 8.31 11.51 15.27; Si16 10.73 11.53 15.01; Si23 7.77 5.72 13.75; Si27 7.80 9.77 13.75; Si31 7.81 13.36 13.83; Ge159 7.86 8.60 17.76; Si160 5.94 9.96 17.54; H161 5.55 9.89 16.12; H162 4.87 9.35 18.37; H163 6.25 11.33 18.00; H164 7.77 7.35 18.64; H165 7.93 7.80 16.32; H166 9.24 9.22 17.89", "the saddle": "Si11 8.47 7.74 14.77; Si12 10.87 7.70 14.95; Si15 8.38 11.50 15.17; Si16 10.79 11.52 15.00; Si23 7.77 5.73 13.77; Si27 7.83 9.73 13.70; Si31 7.80 13.38 13.82; Ge159 7.90 8.97 17.51; Si160 6.45 10.82 16.86; H161 5.76 11.26 15.59; H162 5.26 10.10 17.45; H163 6.73 11.89 17.87; H164 7.53 7.88 18.54; H165 7.86 7.76 16.29; H166 9.43 9.16 17.55", "the path's end": "Si11 8.45 7.70 14.95; Si12 10.85 7.66 14.98; Si15 8.36 11.55 15.03; Si16 10.78 11.53 15.02; Si23 7.81 5.76 13.75; Si27 7.78 9.64 13.78; Si31 7.80 13.45 13.74; Ge159 8.41 8.44 17.47; Si160 7.23 11.78 17.07; H161 6.52 13.09 17.04; H162 6.20 10.72 17.20; H163 8.13 11.76 18.25; H164 6.94 8.21 17.98; H165 7.74 7.22 16.30; H166 9.05 7.15 18.10"}, "notes_on_the_results": {"doubts": ["At the path's end one of a fragment's own H atoms bridges to its site. The equation's product has no such bridge, and the way on to it wasn't calculated.", "By the path's end, Si11–H165 formed too. The equation doesn't show that, and the energies include it."]}, "run_times": ["relaxations with the learned potential PET-MAD and D3(BJ) (158 atoms): 51 s on 8 vCPUs (AMD EPYC).", "r²SCAN+rVV10 relaxation in our DFT code, with the learned potential PET-MAD choosing the steps, 10 runs (158 to 166 atoms): 43 to 826 s each on 16 vCPUs (AMD EPYC, Intel Xeon).", "r²SCAN+rVV10 single point in our DFT code, with a search for lower electronic states, 13 runs (158 to 166 atoms): 118 to 562 s each on 16 vCPUs (AMD EPYC, AMD EPYC 9755, Intel Xeon).", "search for the step's paths with the learned potential PET-MAD and D3(BJ) (166 atoms): 4,487 s on 16 vCPUs (AMD EPYC).", "r²SCAN+rVV10 relaxation of a molecule in our DFT code, with the learned potential PET-MAD choosing the steps (8 atoms): 19 s on 8 vCPUs (AMD EPYC).", "r²SCAN+rVV10 single point of a molecule in our DFT code, with a search for lower electronic states (8 atoms): 21 s on 8 vCPUs (AMD EPYC).", "r²SCAN+rVV10 search for saddles and their ends in our DFT code, with the learned potential PET-MAD choosing the steps (166 atoms): 3,882 s on 16 vCPUs (Intel Xeon).", "rev-vdW-DF2 single point of a molecule in our DFT code, with a search for lower electronic states (8 atoms): 23 s on 8 vCPUs (Intel Xeon).", "RPBE single point of a molecule in our DFT code, with a search for lower electronic states (8 atoms): 13 s on 8 vCPUs (Intel Xeon).", "HSE06-D3(BJ) single point of a molecule in our DFT code, with a search for lower electronic states (8 atoms): 26 s on 8 vCPUs (Intel Xeon).", "rev-vdW-DF2 single point in our DFT code, with a search for lower electronic states, 2 runs (158 to 166 atoms): 85 to 150 s each on 16 vCPUs (AMD EPYC).", "RPBE single point in our DFT code, with a search for lower electronic states, 2 runs (158 to 166 atoms): 111 to 153 s each on 16 vCPUs (AMD EPYC, Intel Xeon).", "HSE06-D3(BJ) single point in our DFT code, with a search for lower electronic states (158 atoms): 21 s on one H200.", "rev-vdW-DF2 single points on 3 structures in our DFT code, with a search for lower electronic states (166 atoms): 496 s on 16 vCPUs (AMD EPYC 9755).", "RPBE single points on 3 structures in our DFT code, with a search for lower electronic states (166 atoms): 357 s on 16 vCPUs (AMD EPYC 9755).", "HSE06-D3(BJ) single points on 3 structures in our DFT code, with a search for lower electronic states (166 atoms): 66 s on one H100.", "r²SCAN+rVV10 force constants by finite differences in our DFT code, 4 runs (158 to 166 atoms): 1,234 to 2,776 s each on 16 vCPUs (AMD EPYC, AMD EPYC 9755, Intel Xeon).", "r²SCAN+rVV10 force constants by finite differences in our DFT code (8 atoms): 204 s on 8 vCPUs (Intel Xeon).", "search for the lowest product with the learned potential PET-MAD and D3(BJ) (166 atoms): 577 s on 16 vCPUs (AMD EPYC).", "HSE06-D3(BJ) single point in our DFT code, with a search for lower electronic states (166 atoms): 24 s on one H100.", "ωB97M-V single point in our DFT code, with a search for lower electronic states (166 atoms): 78 s on one H100."]}